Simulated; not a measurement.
{"material": "amorphous La₀.₆Zr₀.₄O₁.₇ on GaN", "family": "amorphous insulators on GaN and silicon carbide", "design": {"channel": "GaN", "host": "La", "guest": "Zr", "share": 0.4, "nitrogen": 0}, "what": "one cell of amorphous La₀.₆Zr₀.₄O₁.₇", "formula": "La22Zr15O63", "method": "Quenched from the melt with the learned potential PET-MAD, which also gave the vibrations, and relaxed with its cell in r²SCAN (our DFT code). The gap with vibrations is from one snapshot, so its difference from the gap at rest is noisy. A gap is at Γ. It passes over one filled level for every 20 anions, and up to as many empty ones that are spread over fewer than ten atoms. The optical permittivity is from r²SCAN in VASP.", "check_against_measurements": {"summary": "Barriers for holes were compared with 18 photoemission values from three groups, mostly of simple oxides on GaN. A change of insulator within one group's values was 0.63 eV off, against 1.03 eV for predicting no change, but among the metal oxides alone it was hardly better than predicting no change. Barriers for electrons failed the same check (1.6 eV off, no better than no change), and oxynitrides, the interface's own dipole and the other properties are unchecked.", "properties": {"barrier for holes": {"bar": "missed, with an error in a change of 0.63 eV, where 0.5 was allowed and predicting no change gives 1.03", "least_change_taken_as_resolved": "0.65 eV"}}, "failed": {"barrier for electrons": "an error in a change of 1.63 eV, against a bar of 0.50 and 1.60 for predicting no change"}}, "known_limit": "Against 12 measured cases on GaN and SiC, ten of this method's conduction edges were within about 0.8 eV, as often high as low. MgO's was about 3 eV too low, and that of an oxide of Al and Ti 1.5 eV too high. So a change in the barrier for electrons between insulators was no better than predicting none.", "caveats": ["By our own rule, a cell is partly crystallised if its cations' strongest Bragg peak is over half a perfect crystal's. Glassy ones have 0.15 to 0.4 of it, and some lie between.", "The hybrid's gaps of these glasses can miss those of real films by about 2 eV either way. Silica's is 9.9 eV against a measured 8.9 (Afanas'ev and Stesmans, 2000), and MgO's barriers on GaN are 2.3 eV for holes and 0.1 for electrons, against a measured 1.2 and 2.8 (Supardan and colleagues, 2019)."], "quench_ps": 13.8, "partly_crystallised": false, "density_g_cm3": 5.762, "optical_permittivity_zz": 4.303, "gap_ev": {"r2scan": 4.214, "hse06": 5.224, "dielectric_dependent_pbe0": 5.816, "dielectric_dependent_pbe0_with_vibrations": 5.609}, "cations": {"La": {"anions_around": 7.0, "median_bond_angstrom": 2.497}, "Zr": {"anions_around": 6.0, "median_bond_angstrom": 2.101}}, "largest_force_left_ev_angstrom": 0.049, "structure_from_learned_potential": {"lattice_angstrom": [[11.601, 0.0, 0.0], [0.0, 11.601, 0.0], [0.0, 0.0, 11.601]], "sites_fractional": [["Zr", 0.5938, 0.4616, 0.4716], ["Zr", 0.3004, 0.0848, 0.6951], ["O", 0.4393, 0.3999, 0.5552], ["La", 0.7496, 0.8447, 0.8251], ["La", 0.0948, 0.8614, 0.8424], ["O", 0.5223, 0.8708, 0.3356], ["Zr", 0.9236, 0.9497, 0.2896], ["La", 0.9009, 0.0279, 0.6216], ["O", 0.404, 0.2615, 0.3425], ["O", 0.7509, 0.7089, 0.2441], ["Zr", 0.4102, 0.3561, 0.7604], ["O", 0.3226, 0.1182, 0.5229], ["O", 0.5645, 0.3918, 0.8415], ["La", 0.9262, 0.0782, 0.0043], ["O", 0.7943, 0.0199, 0.39], ["O", 0.6993, 0.7677, 0.9939], ["O", 0.4997, 0.2131, 0.6821], ["Zr", 0.0411, 0.2645, 0.2379], ["O", 0.2709, 0.7587, 0.2154], ["O", 0.7497, 0.6369, 0.7862], ["La", 0.127, 0.6065, 0.2384], ["La", 0.5803, 0.2553, 0.0172], ["O", 0.7002, 0.0238, 0.6672], ["O", 0.9115, 0.9898, 0.8184], ["O", 0.8962, 0.2452, 0.1405], ["O", 0.3292, 0.3636, 0.9219], ["O", 0.0377, 0.773, 0.6592], ["O", 0.8824, 0.6046, 0.577], ["La", 0.4231, 0.6991, 0.3671], ["O", 0.4066, 0.2266, 0.1027], ["Zr", 0.3725, 0.9651, 0.9506], ["O", 0.5358, 0.9386, 0.8787], ["La", 0.7155, 0.1898, 0.3256], ["O", 0.5771, 0.4335, 0.1066], ["La", 0.619, 0.577, 0.9362], ["La", 0.4056, 0.7702, 0.7197], ["Zr", 0.2531, 0.221, 0.0023], ["Zr", 0.5655, 0.0666, 0.7656], ["O", 0.8743, 0.3908, 0.8333], ["La", 0.2468, 0.5207, 0.5476], ["O", 0.0028, 0.9208, 0.4542], ["O", 0.1681, 0.6677, 0.8242], ["Zr", 0.2437, 0.5358, 0.8998], ["La", 0.6181, 0.9193, 0.5046], ["La", 0.4254, 0.0708, 0.2469], ["La", 0.9381, 0.4233, 0.0251], ["O", 0.2478, 0.986, 0.2944], ["O", 0.895, 0.2239, 0.634], ["O", 0.5271, 0.6709, 0.1515], ["O", 0.3851, 0.1266, 0.8694], ["O", 0.4287, 0.6733, 0.9098], ["O", 0.0569, 0.6196, 0.4321], ["O", 0.5934, 0.6452, 0.4881], ["O", 0.1292, 0.063, 0.6562], ["O", 0.2813, 0.5302, 0.347], ["O", 0.7396, 0.4572, 0.352], ["O", 0.6761, 0.1637, 0.866], ["Zr", 0.378, 0.7187, 0.0732], ["La", 0.1488, 0.0726, 0.4418], ["O", 0.0909, 0.1919, 0.9363], ["O", 0.2651, 0.2595, 0.7135], ["Zr", 0.1756, 0.9054, 0.1539], ["O", 0.2632, 0.0517, 0.0654], ["O", 0.8302, 0.9435, 0.1433], ["O", 0.6013, 0.7822, 0.6818], ["O", 0.3361, 0.6979, 0.5484], ["Zr", 0.7143, 0.6579, 0.6148], ["O", 0.4541, 0.9808, 0.65], ["O", 0.0315, 0.0707, 0.2409], ["O", 0.6188, 0.1206, 0.1733], ["O", 0.0679, 0.4461, 0.6204], ["O", 0.6366, 0.2893, 0.4865], ["O", 0.2865, 0.5645, 0.0739], ["O", 0.778, 0.5415, 0.0723], ["O", 0.8031, 0.8137, 0.5579], ["O", 0.5555, 0.0952, 0.4142], ["O", 0.5197, 0.5142, 0.3197], ["O", 0.0267, 0.5918, 0.0649], ["La", 0.9404, 0.4441, 0.4611], ["La", 0.6356, 0.8642, 0.1624], ["O", 0.4461, 0.8973, 0.0958], ["O", 0.0311, 0.8138, 0.2351], ["O", 0.046, 0.9294, 0.0316], ["O", 0.1843, 0.3011, 0.1446], ["La", 0.0603, 0.2847, 0.7445], ["O", 0.6919, 0.4797, 0.6146], ["La", 0.7296, 0.3092, 0.7185], ["La", 0.9719, 0.5884, 0.7711], ["Zr", 0.9703, 0.7502, 0.5138], ["La", 0.8912, 0.7345, 0.08], ["O", 0.3361, 0.5121, 0.7436], ["O", 0.9271, 0.7524, 0.8832], ["O", 0.0018, 0.431, 0.2617], ["O", 0.0435, 0.2476, 0.4081], ["La", 0.3828, 0.4099, 0.2074], ["O", 0.2533, 0.8334, 0.001], ["O", 0.2876, 0.9293, 0.7953], ["Zr", 0.6724, 0.5549, 0.2196], ["Zr", 0.4658, 0.2218, 0.4985], ["O", 0.0996, 0.4457, 0.88]]}, "structure_after_r2scan": {"lattice_angstrom": [[11.531, -0.046, 0.122], [-0.046, 11.576, 0.049], [0.122, 0.049, 11.729]], "sites_fractional": [["Zr", 0.6002, 0.4584, 0.466], ["Zr", 0.2997, 0.0856, 0.6957], ["O", 0.444, 0.3997, 0.5549], ["La", 0.7486, 0.8421, 0.8207], ["La", 0.0925, 0.8645, 0.8429], ["O", 0.526, 0.8681, 0.3358], ["Zr", 0.9221, 0.9501, 0.295], ["La", 0.9033, 0.0336, 0.6228], ["O", 0.3947, 0.2594, 0.3455], ["O", 0.7457, 0.7049, 0.2385], ["Zr", 0.4126, 0.3579, 0.7565], ["O", 0.3221, 0.1171, 0.5271], ["O", 0.5659, 0.3963, 0.836], ["La", 0.923, 0.0778, 0.0091], ["O", 0.7949, 0.0243, 0.396], ["O", 0.699, 0.7707, 0.9914], ["O", 0.4991, 0.2126, 0.6789], ["Zr", 0.0373, 0.266, 0.2418], ["O", 0.2695, 0.7598, 0.216], ["O", 0.7469, 0.6304, 0.7818], ["La", 0.1248, 0.6066, 0.244], ["La", 0.5727, 0.2551, 0.012], ["O", 0.7018, 0.0192, 0.669], ["O", 0.9094, 0.9917, 0.8211], ["O", 0.8926, 0.2459, 0.1468], ["O", 0.3324, 0.3652, 0.9204], ["O", 0.037, 0.7803, 0.6616], ["O", 0.8905, 0.6072, 0.5827], ["La", 0.4265, 0.6961, 0.3665], ["O", 0.3999, 0.2274, 0.1058], ["Zr", 0.3715, 0.9658, 0.9505], ["O", 0.5343, 0.9351, 0.8748], ["La", 0.7182, 0.1905, 0.3152], ["O", 0.5749, 0.4325, 0.1023], ["La", 0.6174, 0.5771, 0.9374], ["La", 0.4015, 0.7666, 0.7202], ["Zr", 0.2508, 0.2237, 0.0036], ["Zr", 0.5643, 0.0664, 0.7646], ["O", 0.8776, 0.3889, 0.8382], ["La", 0.2488, 0.5205, 0.5472], ["O", 0.0049, 0.9252, 0.4564], ["O", 0.1762, 0.6718, 0.8202], ["Zr", 0.2503, 0.54, 0.8992], ["La", 0.6187, 0.9211, 0.5049], ["La", 0.4262, 0.0715, 0.2469], ["La", 0.9437, 0.4233, 0.0275], ["O", 0.2449, 0.9875, 0.291], ["O", 0.8974, 0.2296, 0.6363], ["O", 0.5228, 0.6686, 0.1485], ["O", 0.3921, 0.1278, 0.8719], ["O", 0.4229, 0.668, 0.9113], ["O", 0.0622, 0.6203, 0.4376], ["O", 0.594, 0.6385, 0.4903], ["O", 0.1279, 0.0646, 0.6599], ["O", 0.2829, 0.5304, 0.3476], ["O", 0.7417, 0.4507, 0.3409], ["O", 0.6735, 0.1648, 0.8631], ["Zr", 0.3742, 0.7186, 0.0744], ["La", 0.1515, 0.0755, 0.4412], ["O", 0.0863, 0.1971, 0.9418], ["O", 0.2657, 0.2585, 0.7209], ["Zr", 0.1728, 0.9061, 0.1545], ["O", 0.2572, 0.0529, 0.0607], ["O", 0.827, 0.9478, 0.1522], ["O", 0.5999, 0.7757, 0.6805], ["O", 0.3372, 0.6999, 0.5477], ["Zr", 0.7167, 0.6548, 0.612], ["O", 0.4561, 0.9806, 0.6496], ["O", 0.0301, 0.071, 0.2413], ["O", 0.6176, 0.1233, 0.1657], ["O", 0.0703, 0.4445, 0.6218], ["O", 0.6374, 0.2851, 0.4764], ["O", 0.2832, 0.5635, 0.0754], ["O", 0.7793, 0.5405, 0.0665], ["O", 0.803, 0.8088, 0.5511], ["O", 0.5514, 0.0933, 0.4093], ["O", 0.5223, 0.5111, 0.3185], ["O", 0.0255, 0.5928, 0.0727], ["La", 0.937, 0.4397, 0.4708], ["La", 0.633, 0.8627, 0.1607], ["O", 0.4439, 0.8996, 0.095], ["O", 0.0282, 0.8137, 0.2395], ["O", 0.0407, 0.9257, 0.034], ["O", 0.1787, 0.3042, 0.143], ["La", 0.0601, 0.2861, 0.7501], ["O", 0.7144, 0.4728, 0.5953], ["La", 0.734, 0.3148, 0.7238], ["La", 0.9754, 0.5895, 0.7709], ["Zr", 0.9763, 0.7524, 0.5163], ["La", 0.8923, 0.7366, 0.0793], ["O", 0.3401, 0.5146, 0.7403], ["O", 0.9268, 0.748, 0.8828], ["O", 0.0007, 0.4308, 0.2715], ["O", 0.0399, 0.244, 0.41], ["La", 0.3802, 0.4103, 0.2088], ["O", 0.2514, 0.8336, 0.0027], ["O", 0.2871, 0.9323, 0.7975], ["Zr", 0.6733, 0.5493, 0.2138], ["Zr", 0.4667, 0.221, 0.4951], ["O", 0.1028, 0.4512, 0.8809]]}, "run_times": ["r²SCAN and HSE06 on the channel's crystal in our DFT code (4 atoms): 11 s on 16 vCPUs (Intel Xeon).", "melt, quench and vibrations of the glass with PET-MAD, 6 runs (100 atoms): 2,197 to 2,716 s each on 4 vCPUs (AMD EPYC).", "r²SCAN relaxation of the glass in our DFT code, 6 runs (100 atoms): 167 to 1,066 s each on 16 vCPUs (AMD EPYC, Intel Xeon).", "levels of the glass in our DFT code, once with HSE06 and twice with dielectric-dependent PBE0, 6 runs (100 atoms): 274 to 711 s each on 16 vCPUs (AMD EPYC, Intel Xeon).", "melt and quench of the insulator on the channel with PET-MAD, 10 runs (277 atoms): 741 to 1,752 s each on 16 vCPUs (AMD EPYC, Intel Xeon).", "r²SCAN relaxation of the stack in our DFT code, 10 runs (367 atoms): 676 to 1,892 s each on 16 vCPUs (Intel Xeon)."]}